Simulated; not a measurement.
{"formula": "LaMnCo2", "space_group": "R-3m", "property": "altermagnetism and spin splitting", "method": {"name": "r²SCAN", "program": "dft", "known_error": "Its classing of a given order agreed with a second analysis for all 137 antiferromagnets in our tests, so it is as sure as the calculated order and structure."}, "notes": ["These values belong to the calculated collinear order, which may well not be the real one, and another order would have others.", "The remaining notes are on the crystal's structure and ground state.", "r²SCAN puts the magnetic metals Cr, Fe and Co too low in energy beside many of their compounds, so one that has been made can seem unstable, most of all where that element is among its competing phases.", "r²SCAN can give a metal moments that are too large, or that the real one lacks, and can choose the wrong order."], "structure": {"cell": {"a": 4.254, "c": 15.083}, "sites": [["La", "3a", 0, 0, 0], ["Mn", "3b", 0, 0, 0.5], ["Co", "6c", 0, 0, 0.1818]], "relaxed_in": "r²SCAN", "starting_structure": "a calculated one from the Alexandria database"}, "values": {"is_altermagnet": false, "largest_spin_moment_within_a_sphere_μB": 3.51}, "ground_state": {"method": "r²SCAN", "program": "dft", "energy_above_hull_meV_per_atom": 219, "magnetic_order": "antiferromagnetic"}, "notes_on_the_results": {"notes": ["In the calculated order, spins are parallel out to 4.25 Å, and opposed in all of the Co–Mn pairs at 4.80 Å and in none at 4.92 Å. The real crystal's pattern can be another.", "It isn't an altermagnet, since a translation takes one spin's atoms to the other's, which makes the two spins' bands the same at every k-point. None of the orders that were searched is one."]}}